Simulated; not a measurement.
{"formula": "Mg5ScS6", "space_group": "C2/m", "property": "Bader charges", "method": {"name": "r²SCAN, with Bader's analysis of the density", "program": "our DFT code", "known_error": "In our tests on over 100 crystals, our DFT code's and VASP's mean charges of an element differed by 0.01 e in the median, and by about 0.3 e at most, in perchlorates, where our DFT code's match a calculation with all the electrons."}, "notes": ["A Bader charge is not an oxidation state: in a salt it's usually smaller, and in an alloy it also counts how the atoms share the space.", "Our own script averages the atoms' charges, and gives any maximum of the density on a bond between two like atoms of a non-metal or metalloid to those atoms.", "Electrons between the atoms, as in an electride, count as an atom's unless the density has a maximum there.", "The remaining notes are on the crystal's structure and ground state.", "r²SCAN can give a metal moments that are too large, or that the real one lacks, and can choose the wrong order."], "caution": "The crystal's structure or ground state is in some doubt; see the notes after the results.", "values": {"mean_charges_e": {"Mg": 1.71, "Sc": 1.57, "S": -1.69}, "mean_basin_volumes_Å3": {"Mg": 5.7, "Sc": 11.5, "S": 29.1}}, "structure": {"cell": {"a": 6.397, "b": 11.095, "c": 6.407, "beta": 109.42}, "sites": [["Mg", "2a", 0, 0, 0], ["Mg", "4g", 0, 0.3328, 0], ["Mg", "4h", 0, 0.1669, 0.5], ["Sc", "2d", 0, 0.5, 0.5], ["S", "4i", 0.2473, 0, 0.754], ["S", "8j", 0.2468, 0.1689, 0.2478]], "relaxed_in": "r²SCAN", "starting_structure": "a calculated one from the Alexandria database"}, "ground_state": {"method": "r²SCAN", "program": "our DFT code", "energy_above_hull_meV_per_atom": 78, "magnetic_order": "antiferromagnetic"}, "notes_on_the_results": {"notes": ["The remaining notes are on the crystal's structure and ground state.", "In its magnetic order, a distortion strains the crystal by up to 0.2% and shifts atoms by up to 0.02 Å, which is averaged out in the structure that is given.", "The ground state's Fermi level lies about 0.4 eV above a gap of about 3.2 eV, with 2 electrons between them for every 24 atoms."]}, "run_times": {"this_property": ["Our DFT code, r²SCAN single point with Bader charges (24 atoms, 256 k-points, spin-polarised): 5.4 min on 16 vCPUs (AMD EPYC)."]}}